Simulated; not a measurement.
{"formula": "Sr2Rh3IrSb4", "space_group": "P-4m2", "property": "electric field gradients and quadrupole couplings", "method": {"name": "r²SCAN", "program": "dft", "known_error": "In our tests on 74 crystals, none a known magnet or with a U, 83 quadrupole couplings lay typically 10% from the measured ones, but small ones can be far off, and in four salts with nearly degenerate d orbitals Fe's Mössbauer splittings were mostly 1.6 to 3 times too large."}, "notes": ["Spin–orbit coupling is left out, which can move the gradients at and beside Ir and Sb. In our tests it moved some heavy elements' by next to nothing, and Bi's in Bi₂Se₃ by over half.", "The gradients are those of the magnetic state, whose order, uneven filling of the orbitals or slight distortion can give a site a gradient or an asymmetry that the structure's symmetry forbids.", "The remaining notes are on the crystal's structure and ground state.", "The magnetic orders were compared without spin–orbit coupling, which is strong on Rh, and can change which is lowest."], "caution": "Some of these results are doubtful; see the notes after them.", "structure": {"cell": {"a": 4.559, "c": 10.622}, "sites": [["Sr", "2g", 0, 0.5, 0.249], ["Rh", "1a", 0, 0, 0], ["Rh", "2g", 0, 0.5, 0.623], ["Ir", "1b", 0.5, 0.5, 0], ["Sb", "1c", 0.5, 0.5, 0.5], ["Sb", "1d", 0, 0, 0.5], ["Sb", "2g", 0, 0.5, 0.8708]], "relaxed_in": "r²SCAN", "starting_structure": "a calculated one from the Alexandria database"}, "values": {"sites": null}, "ground_state": {"method": "r²SCAN", "program": "dft", "energy_above_hull_meV_per_atom": 12, "magnetic_order": "antiferromagnetic", "kind_of_order_is_decided_in_this_method": false}, "notes_on_the_results": {"notes": ["The gradients are for atoms at rest. Vzz is the tensor's principal value of largest size, in 10²¹ V/m², and η its asymmetry. C_Q is the size of eQVzz/h, for ¹⁹¹Ir, which has spin 3/2 and Q = +816 mb (Stone, IAEA, INDC(NDS)-0833, 2021). A site's number counts its element's sites in the structure's order. None is given as a value, since a gradient at Ir didn't settle.", "The gradient at Ir didn't settle, since its Vzz of about −2.33 changes by 0.62 on a coarser mesh of k-points.", "Vzz at other sites: Sr +0.82, Rh1 −1.63, Rh2 −4.24, Sb1 −20.4, Sb2 −20.2, Sb3 −5.30.", "At another element's site that isn't called unsure, a coarser mesh of k-points may change the gradient by up to a quarter, or by 0.04 × 10²¹ V/m² where it is small.", "The remaining notes are on the crystal's structure and ground state.", "The magnetic order is undecided, since the lowest states are too close to rank with confidence. DFT often gives a metal weak moments that the real one lacks, so this one's may not be real."]}, "run_times": {"this_property": ["r²SCAN single point with electric field gradients, 2 runs (20 atoms, spin-polarised, 800 eV cutoff): 4.0 min (256 k-points) and 6.3 min (400 k-points) on 16 vCPUs (AMD EPYC)."]}}